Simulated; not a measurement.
{"formula": "Bi2Cu2O2SeS", "space_group": "P4mm", "property": "vacancy", "of": {"defect": "S vacancy", "charge": 0}, "method": {"name": "r²SCAN supercell, relaxed in a fixed cell", "program": "dft", "known_error": "In 25 pure metals the vacancy's energy was 0.3 eV from the measured one on average and up to 1.1 eV off, and five vacancies other than O's in compounds with a gap were 0.2 to 1.1 eV too low; no alloy or metallic compound was checked, and of magnetic compounds only two oxides, whose O vacancies were 0.3 and 0.9 eV too high."}, "notes": ["It is in a supercell of 64 atoms that repeats every 11.0 Å.", "In the compound the chemical potential of S is at most its element's, and wherever it is lower, the vacancy costs less by as much.", "Only the neutral defect was calculated, though in a crystal with a gap a charged one may cost less.", "The values leave out spin–orbit coupling.", "The remaining notes are on the crystal's structure and ground state.", "The ground state's two gaps alone don't show whether spin–orbit coupling has inverted the bands.", "r²SCAN puts Cu's and Ag's filled d levels too high, so such a compound's gap is typically 0.6 to 1.1 eV too narrow, and can close.", "With spin–orbit coupling a gap in r²SCAN is usually too narrow, unless the bands are inverted, so it needn't be nearer the real one than the gap without."], "structure": {"cell": {"a": 3.891, "c": 8.831}, "sites": [["Bi", "1a", 0, 0, 0], ["Bi", "1b", 0.5, 0.5, 0.2859], ["Cu", "2c", 0.5, 0, 0.6604], ["O", "2c", 0.5, 0, 0.1394], ["Se", "1a", 0, 0, 0.4735], ["S", "1b", 0.5, 0.5, 0.8097]], "relaxed_in": "r²SCAN", "starting_structure": "a calculated one from the Open Quantum Materials Database"}, "values": {"formation_energy_with_its_atom_put_in_its_element_eV": 2.66, "the_same_with_no_atom_moved_eV": 3.03, "element_as": "orthorhombic S₈ (space group Fddd)", "change_of_net_moment_muB": 0.0}, "ground_state": {"method": "r²SCAN", "program": "dft", "energy_above_hull_meV_per_atom": 0, "magnetic_order": "none"}, "notes_on_the_results": {"notes": ["Relaxing moves the nearest atoms: 4 Cu by 0.27 Å inwards. The distances that shorten by 0.4 Å or more, to under 3.6 Å, are 2 Cu–Cu from 3.89 to 3.48 Å.", "The crystal's gap in r²SCAN is 0.69 eV, and the vacancy leaves no level deep in it, and no free electrons or holes. Its filled levels lie in the valence band or near it, so any electrons that it frees lie that low, which doesn't rule out a deep donor.", "A learned potential (PET-OMat) gave DFT its first guess. It also pushed the atoms around this vacancy to look for other minima, and the lowest that it reached in that way led DFT to the same energy as another starting structure."]}, "run_times": {"this_property": ["The learned potential PET-OMat, relaxations of a supercell with a vacancy (63 atoms, 1 defect position): 36 s on 16 vCPUs (Intel Xeon).", "r²SCAN relaxation in a fixed cell, 3 runs (2×2×2 k-mesh): from 22 s (64 atoms, 5 steps) to 28 s (63 atoms, 6 steps) on 16 vCPUs (AMD EPYC), summing to 73 s.", "r²SCAN single point, 5 runs (63 atoms): from 27 s (2×2×2 k-mesh, spin-polarised) to 53 s (75 k-points) on 16 vCPUs, summing to 3.1 min.", "r²SCAN single point, 2 runs: 18 s (8 atoms, 600 k-points) and 39 s (63 atoms, 2×2×2 k-mesh) on 4 vCPUs (Intel Xeon).", "r²SCAN single point (8 atoms, 64 k-points): 8 s on 4 vCPUs (AMD EPYC).", "Together these used 83 vCPU-minutes.", "Its runs, timed or not, include those on the perfect crystal, but not any shared ones behind its element's energy."]}}